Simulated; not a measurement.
{"material": "amorphous SiO₂/largely crystalline HfO₂ with an oxide layer of 75% Y and 25% Ti", "family": "dipole layers between amorphous silica and largely crystalline hafnia", "design": {"dopant": "Ti", "codopant": "Y", "share": 75}, "added_cations_1e14_per_cm2": {"Ti": 1.81, "Y": 5.44}, "method": "Learned potentials made this structure. NEP89 quenched the two films, and PET-MAD relaxed them, and then, with every mass set to 25 u, melted the middle of the stack at 5000 K, held it at 3200 K for 4.5 ps, cooled it to 1400 K in 9 ps and then to 100 K, and relaxed it. r²SCAN at 500 eV (PAW, Γ point, dipole correction) then relaxed it for up to 12 steps, towards 0.12 eV/Å. Atoms tagged 0 stayed where the potentials put them, and those tagged 2 moved as one body. The undoped stacks' and crystalline oxides' values were calculated beforehand in the DFT code, with the same PAW files. A threshold shift is the vacuum step of a blank, which is the same stack with a layer of HfO₂, less this stack's.", "check_against_measurements": "This method missed its check: for six elements, differences between mean shifts were 0.32 V off, where 0.25 was allowed and predicting no change gives 0.44. That supports a large change's direction, and not its size. The other quantities are unchecked. Measured with Ti alone, in other stacks: about +0.25 V for 1 nm of its oxide (Maeng et al., Applied Physics Letters 96, 082905, 2010). Measured with Y alone, in other stacks: −0.14 V for 0.1 nm of its oxide, and −0.22 V for 0.7 nm (Zheng et al., IEEE Transactions on Electron Devices, 2022).", "limits": "There is no silicon channel, gate metal or fixed charge, and the layer was put at the interface by hand. The potentials have no explicit long-range electrostatics. PET-MAD's energies favour large dipoles more than r²SCAN's do, so it probably exaggerates differences between layers. The slab's free faces can set its gap. The melt's height is fixed by an assumed volume for each oxide, which the added thickness mostly repeats.", "note": "This is one small glass. Its step scatters from glass to glass by 0.6 to 1.2 V, depending on the layer, so only the mean of many is a prediction. A state's shares are as the DFT code divides it among the atoms, and another division would give other shares.", "zero_of_the_shifts": "The blank only adds HfO₂ to HfO₂, which should shift nothing, yet its vacuum step lies 0.26 ± 0.05 V from that of the stack with no layer, for an unknown cause. So the zero of these shifts is unsure by about that much, and those from the blank were mostly more negative than the measured ones. This layer's mean shift is negative from the blank and positive from the stack with no layer, so the calculation doesn't show which way it moves a threshold.", "threshold_shift_of_all_cells_V": {"mean": -0.217, "standard_error": 0.07, "cells": 128, "mean_from_the_stack_with_no_layer": 0.047}, "r2SCAN": {"vacuum_step_hafnia_less_silica_eV": -2.275, "slab_gap_eV": 1.06, "highest_filled_state_shares": {"O": 0.93, "Si": 0.07, "Hf": 0.0, "Y": 0.0, "Ti": 0.0}, "lowest_empty_state_shares": {"O": 0.23, "Si": 0.01, "Hf": 0.05, "Y": 0.01, "Ti": 0.7}, "threshold_shift_V": 0.893, "largest_force_left_eV_per_angstrom": 0.081, "dopants": {"Ti": {"effective_coordination_number": 4.06, "oxygen_bond_angstrom": 1.847, "share_of_its_oxygens_on_Si": 0.4, "share_of_its_oxygens_on_Hf": 0.6}, "Y": {"effective_coordination_number": 4.88, "oxygen_bond_angstrom": 2.247, "share_of_its_oxygens_on_Si": 0.32, "share_of_its_oxygens_on_Hf": 0.73}}, "Si_O_Si_bridges": 43, "oxygens_on_one_Si": 10, "O_O_bonds": 0}, "structure_from_the_learned_potentials": {"cell_angstrom": [10.5, 10.5, 29.0], "elements": "O O O O O O O O Si O Si O O O Si O Si O O Si O Si O O Si Si Si O O O Si O O O Si O Si O O O Si O O O O O O O O Si Si Si Si O Si O O O O Si O O Si O Si O Si O O O Si Si Hf O O Hf Hf O O O O Hf O O O O O Hf O Hf O O O O Hf O O Hf O Hf O Hf O O O O O O Hf O O O O Hf Hf Hf O Hf O O Hf O O O Hf O Hf O O O Hf Hf O O Hf O Hf O O O Hf O Hf O O Y Ti O Y O O Ti O O O Y O O O O O Y O Y Y", "tags": "001010101101101100101000000111100101010101101000101000101111001110101011212122221212212111121121211212122211222212112122112122122122112111121211111111111111111111111", "positions_angstrom": [[5.346, 7.885, 5.424], [6.791, 5.822, 5.824], [8.756, 9.973, 9.798], [0.037, 2.566, 6.64], [6.203, 5.971, 12.224], [3.437, 4.273, 8.059], [8.646, 5.045, 12.103], [1.665, 0.792, 5.672], [1.692, 10.042, 11.735], [7.616, 1.919, 10.128], [1.586, 2.216, 6.434], [7.28, 4.923, 9.908], [0.89, 0.968, 11.58], [2.336, 8.826, 7.17], [8.496, 0.937, 9.201], [1.684, 3.109, 9.93], [7.77, 0.373, 6.272], [4.191, 5.452, 5.8], [6.58, 3.343, 11.987], [1.474, 7.513, 7.646], [5.677, 0.775, 11.293], [8.383, 5.905, 6.094], [7.542, 0.557, 7.868], [5.347, 9.317, 7.62], [9.937, 8.491, 5.884], [5.214, 8.133, 8.735], [2.143, 9.734, 5.809], [8.092, 3.952, 15.153], [4.232, 6.513, 13.982], [4.103, 8.187, 9.826], [0.5, 2.227, 10.623], [5.153, 6.782, 7.819], [8.458, 3.424, 7.959], [3.824, 1.873, 12.559], [2.932, 2.97, 8.874], [3.131, 10.411, 11.054], [5.375, 6.476, 6.222], [7.776, 8.817, 11.83], [8.534, 5.994, 7.719], [0.823, 8.875, 11.022], [9.028, 3.075, 6.461], [7.774, 1.053, 12.745], [9.876, 4.774, 9.7], [8.937, 9.77, 5.973], [0.501, 6.197, 11.55], [9.098, 7.178, 5.347], [3.725, 9.862, 5.368], [1.899, 6.135, 6.867], [9.986, 1.671, 9.458], [8.52, 4.809, 8.829], [5.774, 6.8, 13.575], [2.922, 4.879, 6.628], [5.168, 9.394, 5.992], [10.449, 7.977, 7.338], [8.069, 8.577, 10.228], [0.84, 8.941, 5.105], [6.776, 8.148, 9.415], [0.02, 3.374, 11.783], [9.292, 7.491, 10.13], [4.394, 1.43, 14.008], [6.382, 10.398, 5.558], [2.355, 1.893, 7.82], [0.395, 7.441, 10.436], [4.044, 2.226, 9.834], [6.942, 1.797, 11.568], [8.192, 1.866, 5.764], [4.117, 1.19, 11.091], [2.261, 3.598, 5.836], [1.381, 7.117, 9.21], [8.988, 4.465, 5.609], [10.048, 4.886, 11.305], [7.122, 4.837, 11.537], [3.883, 2.46, 23.47], [9.367, 7.566, 16.822], [2.594, 4.213, 23.84], [5.527, 7.702, 17.977], [1.217, 4.212, 22.37], [0.095, 9.462, 22.074], [7.875, 5.955, 21.88], [7.869, 9.457, 21.879], [5.83, 2.146, 17.56], [3.879, 9.46, 23.471], [4.263, 6.362, 18.76], [5.348, 5.961, 22.072], [5.034, 7.71, 23.891], [1.999, 4.168, 14.906], [2.621, 9.46, 21.888], [8.568, 9.69, 16.49], [1.756, 7.766, 20.147], [8.41, 5.858, 15.805], [8.344, 1.078, 16.372], [7.839, 7.709, 23.832], [9.538, 9.944, 18.458], [6.945, 9.375, 17.923], [1.216, 7.713, 22.372], [6.7, 7.776, 20.11], [2.588, 0.71, 23.842], [2.724, 9.65, 19.796], [9.311, 7.624, 19.699], [3.885, 5.96, 23.468], [1.593, 9.43, 18.124], [6.468, 4.212, 22.365], [4.447, 9.26, 18.783], [10.28, 7.713, 23.895], [5.035, 4.211, 23.893], [2.591, 7.713, 23.844], [9.971, 4.568, 16.768], [0.017, 9.86, 15.999], [9.128, 9.46, 23.463], [2.625, 5.964, 21.887], [0.097, 2.463, 22.074], [5.344, 9.463, 22.075], [3.711, 3.959, 19.744], [9.13, 2.462, 23.464], [2.838, 2.627, 15.96], [5.487, 0.566, 18.728], [5.031, 0.712, 23.895], [2.369, 2.408, 19.706], [7.838, 0.713, 23.828], [10.278, 0.711, 23.892], [0.249, 7.89, 18.317], [6.834, 0.472, 20.127], [7.841, 4.214, 23.841], [6.551, 4.479, 20.202], [6.461, 0.712, 22.363], [7.872, 2.469, 21.88], [8.069, 9.326, 19.776], [0.1, 5.963, 22.079], [10.282, 4.21, 23.894], [1.415, 0.637, 20.25], [1.214, 0.712, 22.37], [9.129, 5.959, 23.466], [4.695, 2.78, 14.869], [6.921, 6.045, 17.837], [6.464, 7.712, 22.362], [4.629, 7.837, 16.305], [2.651, 5.786, 19.789], [1.241, 6.03, 18.26], [0.832, 2.018, 15.852], [2.623, 2.458, 21.888], [7.798, 5.954, 19.787], [5.345, 2.463, 22.074], [0.667, 0.752, 17.411], [3.968, 0.987, 19.908], [0.462, 2.49, 18.569], [10.394, 3.732, 14.725], [7.126, 9.748, 13.209], [8.251, 9.196, 14.529], [0.202, 8.2, 14.45], [1.823, 9.435, 13.241], [1.318, 4.236, 20.201], [0.112, 4.318, 18.429], [1.972, 7.694, 15.409], [6.85, 6.494, 14.762], [3.62, 4.159, 17.001], [3.656, 8.891, 14.56], [3.263, 0.715, 14.939], [5.676, 8.459, 13.414], [2.616, 1.513, 17.735], [5.718, 0.488, 14.178], [9.889, 6.082, 14.533], [5.344, 4.219, 18.405], [9.239, 4.722, 19.394], [6.857, 2.259, 15.459], [3.113, 5.896, 15.717]]}, "structure_after_r2SCAN": {"cell_angstrom": [10.5, 10.5, 29.0], "elements": "O O O O O O O O Si O Si O O O Si O Si O O Si O Si O O Si Si Si O O O Si O O O Si O Si O O O Si O O O O O O O O Si Si Si Si O Si O O O O Si O O Si O Si O Si O O O Si Si Hf O O Hf Hf O O O O Hf O O O O O Hf O Hf O O O O Hf O O Hf O Hf O Hf O O O O O O Hf O O O O Hf Hf Hf O Hf O O Hf O O O Hf O Hf O O O Hf Hf O O Hf O Hf O O O Hf O Hf O O Y Ti O Y O O Ti O O O Y O O O O O Y O Y Y", "tags": "001010101101101100101000000111100101010101101000101000101111001110101011212122221212212111121121211212122211222212112122112122122122112111121211111111111111111111111", "positions_angstrom": [[5.346, 7.885, 5.424], [6.791, 5.822, 5.824], [8.877, 9.932, 9.657], [0.037, 2.566, 6.64], [6.105, 5.987, 12.083], [3.437, 4.273, 8.059], [8.581, 5.029, 12.048], [1.665, 0.792, 5.672], [1.641, 10.08, 11.584], [7.69, 1.822, 10.218], [1.586, 2.216, 6.434], [7.254, 4.915, 9.847], [0.793, 0.979, 11.538], [2.336, 8.826, 7.17], [8.533, 0.919, 9.172], [1.709, 3.099, 9.958], [7.77, 0.373, 6.272], [4.191, 5.452, 5.8], [6.462, 3.387, 11.885], [1.474, 7.513, 7.646], [5.628, 0.761, 11.245], [8.383, 5.905, 6.094], [7.542, 0.557, 7.868], [5.347, 9.317, 7.62], [9.937, 8.491, 5.884], [5.214, 8.133, 8.735], [2.143, 9.734, 5.809], [8.004, 4.132, 14.966], [4.07, 6.577, 13.81], [4.181, 8.218, 9.871], [0.472, 2.257, 10.59], [5.153, 6.782, 7.819], [8.458, 3.424, 7.959], [3.678, 1.852, 12.392], [2.932, 2.97, 8.874], [3.016, 10.465, 10.804], [5.375, 6.476, 6.222], [7.734, 9.013, 11.699], [8.534, 5.994, 7.719], [0.743, 8.886, 10.968], [9.028, 3.075, 6.461], [7.496, 1.237, 12.923], [9.88, 4.773, 9.682], [8.937, 9.77, 5.973], [0.478, 6.196, 11.539], [9.098, 7.178, 5.347], [3.725, 9.862, 5.368], [1.899, 6.135, 6.867], [9.994, 1.714, 9.396], [8.52, 4.809, 8.829], [5.609, 6.823, 13.393], [2.922, 4.879, 6.628], [5.168, 9.394, 5.992], [10.449, 7.977, 7.338], [8.088, 8.602, 10.133], [0.84, 8.941, 5.105], [6.831, 8.137, 9.316], [-0.016, 3.4, 11.763], [9.257, 7.457, 10.16], [4.178, 1.458, 13.872], [6.382, 10.398, 5.558], [2.355, 1.893, 7.82], [0.368, 7.428, 10.412], [4.104, 2.251, 9.752], [6.845, 1.835, 11.556], [8.192, 1.866, 5.764], [4.071, 1.17, 10.954], [2.261, 3.598, 5.836], [1.367, 7.103, 9.208], [8.988, 4.465, 5.609], [10.01, 4.909, 11.28], [7.054, 4.859, 11.455], [3.82, 2.705, 23.183], [9.307, 7.793, 16.571], [2.531, 4.458, 23.553], [5.466, 7.914, 17.736], [1.154, 4.457, 22.083], [0.032, 9.707, 21.787], [7.812, 6.2, 21.593], [7.806, 9.702, 21.592], [5.749, 2.34, 17.285], [3.816, 9.705, 23.184], [4.203, 6.568, 18.476], [5.285, 6.206, 21.786], [4.971, 7.955, 23.604], [1.87, 4.402, 14.727], [2.558, 9.705, 21.601], [8.474, 9.902, 16.245], [1.69, 7.997, 19.86], [8.29, 6.061, 15.613], [8.217, 1.278, 16.117], [7.776, 7.954, 23.545], [9.476, 10.191, 18.202], [6.878, 9.592, 17.68], [1.154, 7.958, 22.085], [6.637, 8.005, 19.847], [2.526, 0.955, 23.555], [2.655, 9.89, 19.504], [9.242, 7.849, 19.396], [3.822, 6.205, 23.181], [1.521, 9.661, 17.848], [6.405, 4.457, 22.078], [4.376, 9.474, 18.509], [10.217, 7.958, 23.608], [4.972, 4.456, 23.606], [2.528, 7.958, 23.557], [9.823, 4.821, 16.579], [-0.096, 10.1, 15.726], [9.065, 9.705, 23.176], [2.562, 6.209, 21.6], [0.034, 2.708, 21.787], [5.281, 9.708, 21.788], [3.658, 4.191, 19.462], [9.067, 2.706, 23.177], [2.707, 2.84, 15.728], [5.435, 0.778, 18.449], [4.968, 0.957, 23.608], [2.319, 2.644, 19.424], [7.775, 0.958, 23.541], [10.215, 0.956, 23.605], [0.208, 8.104, 18.024], [6.768, 0.702, 19.861], [7.778, 4.459, 23.554], [6.478, 4.73, 19.92], [6.398, 0.957, 22.076], [7.809, 2.714, 21.593], [8.013, 9.56, 19.507], [0.037, 6.208, 21.792], [10.219, 4.455, 23.607], [1.348, 0.877, 19.97], [1.152, 0.957, 22.083], [9.066, 6.204, 23.179], [4.586, 2.833, 14.637], [6.897, 6.274, 17.57], [6.401, 7.957, 22.075], [4.562, 8.015, 16.079], [2.595, 6.008, 19.507], [1.187, 6.238, 17.973], [0.685, 2.262, 15.631], [2.56, 2.703, 21.601], [7.751, 6.182, 19.512], [5.282, 2.708, 21.788], [0.562, 0.967, 17.164], [3.906, 1.21, 19.621], [0.39, 2.735, 18.318], [10.274, 3.95, 14.512], [6.896, 9.78, 13.064], [8.007, 9.268, 14.397], [0.123, 8.376, 14.265], [1.827, 9.512, 13.089], [1.267, 4.476, 19.93], [0.022, 4.542, 18.203], [1.837, 7.899, 15.314], [6.669, 6.56, 14.596], [3.544, 4.335, 16.77], [3.601, 9.032, 14.364], [2.996, 0.882, 14.812], [5.542, 8.463, 13.168], [2.513, 1.728, 17.489], [5.353, 0.343, 14.047], [9.751, 6.302, 14.327], [5.306, 4.406, 18.105], [9.195, 4.922, 19.248], [6.803, 2.404, 15.058], [2.967, 6.099, 15.586]]}, "run_times": ["melt and quench of 2 cells with the learned potential PET-MAD, 64 runs (165 atoms): 2,120 to 9,281 s each on 4 vCPUs (AMD EPYC, Intel Xeon).", "r²SCAN relaxation, 128 runs (165 atoms): 113 to 1,138 s each on 16 vCPUs (AMD EPYC, Intel Xeon).", "HSE06 single point, 4 runs (165 atoms): 720 to 931 s each on 16 vCPUs (Intel Xeon)."]}